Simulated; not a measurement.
{"formula": "La2O2(O2)", "space_group": "C2/m", "property": "point defect", "of": {"defect": "Cl on O's site", "site": ["O", "4i", 0.4271, 0, 0.5728]}, "method": {"name": "r²SCAN supercell at one k-point, searched from several starting structures in PBEsol, corrected for its size, and set against HSE06's band edges", "program": "VASP 6.6.1, with our DFT code for the band edges and the permittivity, and pydefect 0.10.1 for the correction", "known_error": "Twenty donors' levels were 0.15 eV from measured ones on average, but the seven deeper than 0.1 eV were 0.4 off and the worst 1.4, and localised holes were up to 0.8 eV too deep; formation energies were 0.5 eV off for Schottky and Frenkel pairs, nearly all in halides, and a like calculation of neutral oxygen vacancies was 0.8 eV off."}, "notes": ["Charges from +1 to −1 were calculated, in a supercell of 54 atoms whose images lie 9.8 Å apart. There, at one mean-value k-point, away from Γ, VASP relaxed twelve defect structures with PBEsol, and then, with r²SCAN, the best at each charge that the defect held. A relaxation stops, often at its first step in the second functional, once it is predicted to gain under 4 meV more in the first or 8 meV in the second, and that gain is counted. One that runs out of steps may have up to 50 meV left. The size correction (after Kumagai and Oba) uses a static permittivity of 14.8 to 16.6 by axis. Of two sites it is on the one that is lowest at a charge of +1, by 0.06 eV in PBEsol. Its other charges were started only there, and on another site its levels may differ.", "The remaining notes are on the crystal's structure and ground state.", "The gap in r²SCAN is typically 20 to 30% too narrow, by our tests."], "caution": "Some of these results are doubtful; see the notes after them.", "values": {"host_band_gap_eV": 5.28, "stable_charges": [1, 0, -1], "transition_levels": [{"charges": "+1/0", "above_valence_band_eV": 1.73, "below_conduction_band_eV": 3.55}, {"charges": "0/-1", "above_valence_band_eV": 1.75, "below_conduction_band_eV": 3.52, "kind": "hole localised at the defect"}], "formation_energy_with_fermi_level_at_valence_band_top_eV": {"+1": 0.41, "0": 2.14, "-1": 3.9}, "formation_energy_with_fermi_level_in_mid_gap_eV": 1.26, "growth_for_these_energies": {"chemical_potentials_from_elements_at_0_K_eV": {"Cl": -1.54, "O": -0.43}, "in_equilibrium_with": ["solid La₂O₃ from the Materials Project", "solid LaOCl from the Materials Project"]}, "unpaired_electrons": {"+1": 0, "0": 1, "-1": 0}, "capture_of_a_carrier": {"charge_before": 0, "captures": "electron", "zero_phonon_line_eV": 3.52, "relaxation_energy_eV": 1.29, "mean_phonon_energy_meV": 55, "huang_rhys_factor": 23.5, "classical_barrier_to_nonradiative_capture_eV": 0.96, "emission_peak_if_radiative_eV": 2.23, "emission_width_at_300_K_eV": 0.71}}, "structure": {"cell": {"a": 6.811, "b": 4.126, "c": 6.684, "beta": 97.84}, "sites": [["La", "4i", 0.2009, 0, 0.2312], ["O", "4i", 0.1533, 0, 0.8614], ["O", "4i", 0.4271, 0, 0.5728]], "relaxed_in": "r²SCAN", "starting_structure": "a calculated one from the Open Quantum Materials Database"}, "ground_state": {"method": "r²SCAN", "program": "our DFT code", "energy_above_hull_meV_per_atom": 0, "magnetic_order": "none"}, "notes_on_the_results": {"notes": ["Aligned by the mean electrostatic potential, HSE06's valence-band top lies 0.82 eV below r²SCAN's, and its conduction-band bottom 0.51 eV above r²SCAN's, whose gap is 3.95 eV with the supercell's settings. Unless it is said below, a deep level stays put while those edges move, so its depth changes by that edge's shift.", "At the level (0/−1) the hole is localised on a pair of O that were 2.58 Å apart. Its energy is taken from the orbital that it empties, in the distorted cell with that orbital filled, since r²SCAN would spread it out, and moves with the valence-band top from r²SCAN to HSE06.", "At a charge of +1, it has 6 La at 2.80 to 3.30 Å and 5 O at 2.97 to 3.30 Å, where O had 3 O at 1.48 to 3.09 Å and 4 La at 2.57 to 2.69 Å, and lies 0.7 Å off the site, and one O atom has moved 2.5 Å away from the defect's site. At a charge of −1, it has 6 La at 2.79 to 3.18 Å and 4 O at 3.17 to 3.37 Å, where O had 4 O at 1.48 to 3.54 Å and 4 La at 2.57 to 2.69 Å, and lies 0.7 Å off the site, and one O atom has moved 2.7 Å away from the defect's site. At a charge of 0 the defect has the localised hole. It is shared by two O, which close from 2.58 to 2.20 Å and hold 56% and 24% of its orbital.", "By these energies the crystal can't form from O₂ at 1000 K and 1 bar (−1.10 eV for O), so the growth that needs the least of that gas is taken, whether or not it is the best.", "At a charge of 0 the defect can capture an electron from the conduction-band bottom, which frees 3.52 eV. The atoms then move, by 3.1 amu^½ Å in mass-weighted distance, and give 1.29 eV to phonons, so the emission peaks at 2.23 eV. Of that relaxation, 0.31 eV is the correction for the cell's size, mostly for the ions' polarisation beyond it. The motion and its forces are only those within the cell. By the forces that set off that motion, the phonons' mean energy is 55 meV, and so the Huang–Rhys factor is 23. That makes the band 0.63 eV wide at half its height in the cold, and 0.71 eV at 300 K. The two states' parabolas cross 0.96 eV up, which is the classical barrier to capture without light. Any error in HSE06's gap passes into these energies. Stiff modes rule the phonons' mean energy, so the Huang–Rhys factor is a lower bound. The electron is taken from its band's edge, though by this method it first traps itself in this crystal, by 2.68 eV, which would lower the zero-phonon line by as much. In our tests in GaN, this method's emission peaks were 0.15 to 0.9 eV too low.", "Much of the conduction-band bottom lies on La, whose 4f levels r²SCAN misplaces, so the defect's levels are less sure than usual.", "By this method a hole also traps itself in the perfect crystal, by 0.96 eV, so no more than the rest of its depth binds it to the defect.", "With the Fermi level less than 1.38 eV below the conduction-band bottom its energy is below zero, so it would form until it had pushed the Fermi level back.", "The charge 0 is stable by only 0.01 eV, which is within this method's error, so it may not be stable at all. Only the nearest neighbours are listed, so longer bonds may be left out. HSE06 often makes so wide a gap too narrow, by a few tenths of an eV or, in the widest, by over 2 eV, so levels may lie further from one edge or both than is given, and one just inside the true gap may be missed. The edges' error also passes into the formation energies of charged states, and of those with a shallow or localised carrier."]}, "run_times": {"this_property": ["Our DFT code, r²SCAN single point (6 atoms, 108 k-points): 2 s on 4 vCPUs (AMD EPYC 9R45).", "Our DFT code, HSE06 single point with band energies (6 atoms, 64 k-points, bands at 7 k-points): 46 s on 16 vCPUs (AMD EPYC).", "Our DFT code, r²SCAN single point with band energies (6 atoms, 243 k-points, bands at 4 k-points): 5 s on 4 vCPUs (AMD EPYC 9R45).", "Our DFT code, r²SCAN DFPT Γ-point phonons, permittivity and Born charges with their ground state (6 atoms, 108 k-points, further k-points of its own for the field's response): 23 s on 4 vCPUs (Intel Xeon 6975P-C).", "pydefect, finite-size charge corrections, 22 runs: 2 to 3 s each on 4 vCPUs (AMD EPYC), summing to 57 s.", "Its runs, timed or not, include those on the perfect crystal, and any on an element, but not those behind its hull of competing phases."]}}